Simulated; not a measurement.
{"formula": "Cs2AgFeCl6", "space_group": "Fm-3m", "property": "Bader charges", "method": {"name": "r²SCAN+U+rVV10 (U = 2.5 eV on Fe), with Bader's analysis of the density", "program": "our DFT code", "known_error": "In our tests on over 100 crystals, our DFT code's and VASP's mean charges of an element differed by 0.01 e in the median, and by about 0.3 e at most, in perchlorates, where our DFT code's match a calculation with all the electrons."}, "notes": ["A Bader charge is not an oxidation state: in a salt it's usually smaller, and in an alloy it also counts how the atoms share the space.", "Our own script averages the atoms' charges, and gives any maximum of the density on a bond between two like atoms of a non-metal or metalloid to those atoms.", "The remaining notes are on the crystal's structure and ground state.", "In our tests on five chlorides and bromides, the gap in r²SCAN with a U was up to 1.5 eV too narrow.", "r²SCAN+U+rVV10 can choose the wrong magnetic order, or give one to a crystal that really has none."], "caution": "The crystal's structure or ground state is in some doubt; see the notes after the results.", "structure": {"cell": {"a": 10.191}, "sites": [["Cs", "8c", 0.25, 0.25, 0.25], ["Ag", "4a", 0, 0, 0], ["Fe", "4b", 0.5, 0.5, 0.5], ["Cl", "24e", 0.2636, 0, 0]], "relaxed_in": "r²SCAN+U+rVV10 (U = 2.5 eV on Fe)", "starting_structure": "a calculated one from the Alexandria database"}, "values": {"mean_charges_e": {"Cs": 0.87, "Ag": 0.69, "Fe": 1.65, "Cl": -0.68}, "mean_basin_volumes_Å3": {"Cs": 34.7, "Ag": 18.1, "Fe": 9.4, "Cl": 27.9}}, "ground_state": {"method": "r²SCAN+U+rVV10", "program": "our DFT code", "energy_above_hull_meV_per_atom": 0, "magnetic_order": "antiferromagnetic"}, "notes_on_the_results": {"notes": ["The remaining notes are on the crystal's structure and ground state.", "In its magnetic order, a distortion strains the crystal by up to 0.5% and shifts atoms by up to 0.02 Å, which is averaged out in the structure that is given."]}, "run_times": {"this_property": ["Our DFT code, r²SCAN+U+rVV10 single point with Bader charges (20 atoms, 72 k-points, spin-polarised): 38 s on 16 vCPUs (Intel Xeon)."]}}